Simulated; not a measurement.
{"formula": "MgIrZn", "space_group": "Imma", "property": "orbital make-up of the electronic states", "method": {"name": "r²SCAN, with Löwdin's projections of the states", "program": "our DFT code", "known_error": "In our tests on 61 crystals, our DFT code and VASP agreed within 0.05 eV on a centre and 1 point on a share nine times in ten, but another choice of orbitals often changes a share by 10 to 60% of itself, and typically moves a centre by 0.1 eV, or by 0.3 for an early metal's d and 0.7 for a metal's p."}, "notes": ["Our DFT code projects the states on free atoms' orbitals, made orthogonal by Löwdin's method, and our own script averages over energy, so counts and shares are approximate.", "A shell's centre is the mean energy of the middle 80% of its filled states, over all its element's atoms, and its marks are the means around their 10% and 90% points. Its count includes its share of the bonds, so a formally empty shell has one too.", "In our tests against measurement (in arXiv:1505.05245 and arXiv:2007.11150), r²SCAN put the d states of Zn and Cd 1.6 to 3.2 eV too high.", "Energies are from the Fermi level, and states are counted down to −12 eV, or −17 for Zn 3d. A shell may have gaps between its marks, so its centre is a mean and needn't be a level. Weight in a distant band can pull a mark far out, and the centre too.", "Densities of states are of both spins, and are converged to about 5%, except beside narrow peaks and in dips. Those at the Fermi level are averaged over about 0.1 eV, so beside a steep edge they take in its tail.", "The rest of the states lies in shells that aren't named, such as most elements' outer s, or in no orbital, as between the atoms. Most metals' empty p shells aren't projected on, so their neighbours' counts and shares take in part of that weight.", "These states are calculated without spin–orbit coupling, which would split Ir 5d."], "caution": "The crystal's structure or ground state is in some doubt; see the notes after the results.", "structure": {"cell": {"a": 4.922, "b": 5.488, "c": 6.956}, "sites": [["Mg", "4e", 0, 0.25, 0.6381], ["Ir", "4a", 0, 0, 0], ["Zn", "4c", 0.25, 0.25, 0.25]], "relaxed_in": "r²SCAN", "starting_structure": "a calculated one from the Open Quantum Materials Database"}, "values": {"filled_shells": {"Ir 5d": {"electrons_per_atom": 8.5, "centre_eV": -2.54, "lower_mark_eV": -4.8, "upper_mark_eV": -0.8}, "Zn 3d": {"electrons_per_atom": 9.9, "centre_eV": -7.48, "lower_mark_eV": -8.0, "upper_mark_eV": -6.8}}, "states_at_the_fermi_level_per_eV_per_atom": 0.44, "mean_states_per_eV_per_atom_in_ranges_from_the_fermi_level": {"−1.5 to 0 eV": 0.52, "−0.3 to 0 eV": 0.51, "0 to 0.3 eV": 0.44, "0 to 1.5 eV": 0.32}, "shares_at_the_fermi_level_percent": {"Ir 5d": 62, "Zn 3d": 1, "the rest": 37}, "states_at_the_fermi_level_per_eV_per_atom_of_its_element": {"Ir 5d": 0.81, "Zn 3d": 0.018}}, "ground_state": {"method": "r²SCAN", "program": "our DFT code", "energy_above_hull_meV_per_atom": 0, "magnetic_order": "antiferromagnetic", "kind_of_order_is_decided_in_this_method": false}, "notes_on_the_results": {"notes": ["Within 1.5 eV of the Fermi level the density of states, per eV and atom and averaged over about 0.1 eV, is highest (0.77) at −0.45 eV. It stays above half of that from −0.72 to +0.33 eV. Within 1.5 eV of the Fermi level it is lowest (0.24) at +1.25 eV.", "The remaining notes are on the crystal's structure and ground state.", "The magnetic order is undecided, since the lowest states are too close to rank with confidence. DFT often gives a metal weak moments that the real one lacks, so this one's may not be real.", "Spin–orbit coupling takes the ground state's density of states at the Fermi level from 0.44 to 0.55 per eV per atom.", "Spin–orbit coupling takes the ground state's largest spin moment from 0.19 to 0.06 μB."]}, "run_times": {"this_property": ["Our DFT code, r²SCAN single point with density of states (12 atoms, 320 k-points, 1,800-point k-mesh for the density of states, spin-polarised): 63 s on 16 vCPUs (AMD EPYC)."]}}